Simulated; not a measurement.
{"material": "amorphous MgO on 4H-SiC", "family": "amorphous insulators on GaN and silicon carbide", "design": {"channel": "4H-SiC", "host": "Mg", "guest": null, "share": 0.3, "nitrogen": 0}, "what": "one cell of amorphous MgO", "formula": "Mg66O66", "method": "Quenched from the melt with the learned potential PET-MAD, which also gave the vibrations, and relaxed with its cell in r²SCAN (our DFT code). The gap with vibrations is from one snapshot, so its difference from the gap at rest is noisy. A gap is at Γ. It passes over one filled level for every 20 anions, and up to as many empty ones that are spread over fewer than ten atoms. The optical permittivity is from r²SCAN in VASP.", "check_against_measurements": {"summary": "Barriers for holes were compared with 18 photoemission values from three groups, mostly of simple oxides on GaN. A change of insulator within one group's values was 0.63 eV off, against 1.03 eV for predicting no change, but among the metal oxides alone it was hardly better than predicting no change. Barriers for electrons failed the same check (1.6 eV off, no better than no change), and oxynitrides, the interface's own dipole and the other properties are unchecked.", "properties": {"barrier for holes": {"bar": "missed, with an error in a change of 0.63 eV, where 0.5 was allowed and predicting no change gives 1.03", "least_change_taken_as_resolved": "0.65 eV"}}, "failed": {"barrier for electrons": "an error in a change of 1.63 eV, against a bar of 0.50 and 1.60 for predicting no change"}}, "known_limit": "Against 12 measured cases on GaN and SiC, ten of this method's conduction edges were within about 0.8 eV, as often high as low. MgO's was about 3 eV too low, and that of an oxide of Al and Ti 1.5 eV too high. So a change in the barrier for electrons between insulators was no better than predicting none.", "caveats": ["By our own rule, a cell is partly crystallised if its cations' strongest Bragg peak is over half a perfect crystal's. Glassy ones have 0.15 to 0.4 of it, and some lie between.", "The hybrid's gaps of these glasses can miss those of real films by about 2 eV either way. Silica's is 9.9 eV against a measured 8.9 (Afanas'ev and Stesmans, 2000), and MgO's barriers on GaN are 2.3 eV for holes and 0.1 for electrons, against a measured 1.2 and 2.8 (Supardan and colleagues, 2019)."], "quench_ps": 14.1, "partly_crystallised": false, "density_g_cm3": 2.903, "optical_permittivity_zz": 2.882, "gap_ev": {"r2scan": 3.442, "hse06": 4.382, "dielectric_dependent_pbe0": 6.022, "dielectric_dependent_pbe0_with_vibrations": 5.768}, "cations": {"Mg": {"anions_around": 4.576, "median_bond_angstrom": 2.026}}, "largest_force_left_ev_angstrom": 0.016, "structure_from_learned_potential": {"lattice_angstrom": [[11.508, 0.0, 0.0], [0.0, 11.508, 0.0], [0.0, 0.0, 11.508]], "sites_fractional": [["Mg", 0.2684, 0.1355, 0.6867], ["O", 0.9366, 0.342, 0.6464], ["O", 0.1952, 0.17, 0.3083], ["Mg", 0.0212, 0.0381, 0.8046], ["Mg", 0.5635, 0.4866, 0.5735], ["Mg", 0.2619, 0.8845, 0.7264], ["O", 0.2991, 0.0615, 0.0848], ["O", 0.2977, 0.4226, 0.3473], ["Mg", 0.9912, 0.7304, 0.4743], ["O", 0.0792, 0.009, 0.9658], ["Mg", 0.197, 0.9312, 0.068], ["Mg", 0.3785, 0.4469, 0.7427], ["O", 0.8194, 0.5436, 0.8111], ["Mg", 0.6845, 0.4572, 0.3636], ["Mg", 0.8705, 0.0619, 0.5651], ["O", 0.9341, 0.6481, 0.6201], ["Mg", 0.6178, 0.1039, 0.6531], ["Mg", 0.1825, 0.3174, 0.399], ["O", 0.1197, 0.595, 0.4692], ["Mg", 0.4468, 0.185, 0.8122], ["Mg", 0.9302, 0.6424, 0.2014], ["Mg", 0.0242, 0.3251, 0.0725], ["O", 0.7473, 0.2866, 0.8576], ["Mg", 0.2526, 0.7136, 0.1326], ["O", 0.0211, 0.1034, 0.4924], ["O", 0.7287, 0.0512, 0.3284], ["Mg", 0.7695, 0.9614, 0.8358], ["O", 0.6052, 0.0579, 0.8258], ["O", 0.1813, 0.2666, 0.0136], ["O", 0.8944, 0.8944, 0.5334], ["O", 0.2477, 0.2389, 0.5411], ["O", 0.869, 0.0674, 0.7408], ["O", 0.3822, 0.3272, 0.143], ["O", 0.5954, 0.651, 0.6359], ["O", 0.0922, 0.6778, 0.1812], ["Mg", 0.1343, 0.3338, 0.8212], ["O", 0.9881, 0.9723, 0.2211], ["Mg", 0.8335, 0.3335, 0.5112], ["Mg", 0.1997, 0.5969, 0.6222], ["Mg", 0.2686, 0.0937, 0.4438], ["Mg", 0.2581, 0.2051, 0.156], ["O", 0.8034, 0.5549, 0.2801], ["Mg", 0.9907, 0.5201, 0.7835], ["Mg", 0.4066, 0.6857, 0.6671], ["O", 0.7955, 0.0227, 0.0064], ["O", 0.3858, 0.7362, 0.4891], ["O", 0.5912, 0.6642, 0.1387], ["O", 0.5845, 0.432, 0.2191], ["O", 0.9576, 0.2031, 0.1743], ["Mg", 0.5789, 0.951, 0.3626], ["O", 0.5041, 0.282, 0.9331], ["Mg", 0.9549, 0.0619, 0.0775], ["Mg", 0.3733, 0.9838, 0.2163], ["O", 0.851, 0.3998, 0.107], ["Mg", 0.597, 0.7729, 0.758], ["Mg", 0.0859, 0.9491, 0.5541], ["Mg", 0.792, 0.2576, 0.1838], ["O", 0.6426, 0.4783, 0.9777], ["Mg", 0.354, 0.567, 0.4314], ["O", 0.4472, 0.8539, 0.7129], ["O", 0.5292, 0.5491, 0.4073], ["Mg", 0.5488, 0.6227, 0.9622], ["O", 0.2602, 0.5258, 0.0134], ["O", 0.7511, 0.1884, 0.5735], ["Mg", 0.4358, 0.9674, 0.5734], ["O", 0.7427, 0.8653, 0.1785], ["O", 0.3291, 0.0406, 0.8306], ["O", 0.0761, 0.8946, 0.7263], ["Mg", 0.9278, 0.4034, 0.2816], ["Mg", 0.0878, 0.544, 0.0238], ["O", 0.7313, 0.4693, 0.5329], ["O", 0.0178, 0.3629, 0.4285], ["Mg", 0.6067, 0.3846, 0.838], ["Mg", 0.7218, 0.5275, 0.1236], ["O", 0.4467, 0.1329, 0.6473], ["Mg", 0.0686, 0.24, 0.5932], ["O", 0.1257, 0.4652, 0.6971], ["Mg", 0.0786, 0.8084, 0.8835], ["O", 0.8351, 0.6722, 0.0679], ["Mg", 0.7377, 0.7195, 0.2746], ["Mg", 0.7233, 0.864, 0.5475], ["Mg", 0.5496, 0.7021, 0.4763], ["Mg", 0.0739, 0.8335, 0.2717], ["Mg", 0.2749, 0.4578, 0.1721], ["O", 0.086, 0.448, 0.1899], ["O", 0.8996, 0.836, 0.8841], ["O", 0.6566, 0.1954, 0.1119], ["O", 0.6608, 0.7973, 0.4026], ["Mg", 0.1469, 0.5672, 0.3078], ["O", 0.2474, 0.7141, 0.7304], ["O", 0.326, 0.6129, 0.2476], ["O", 0.0076, 0.4093, 0.9217], ["Mg", 0.0297, 0.1203, 0.3119], ["Mg", 0.8453, 0.9211, 0.3124], ["O", 0.5276, 0.2739, 0.4295], ["Mg", 0.6744, 0.1888, 0.4137], ["Mg", 0.4533, 0.3499, 0.3038], ["Mg", 0.2179, 0.1171, 0.9358], ["O", 0.5215, 0.3681, 0.6885], ["Mg", 0.8246, 0.4166, 0.9355], ["Mg", 0.4958, 0.5794, 0.2405], ["O", 0.4329, 0.5857, 0.8374], ["Mg", 0.0176, 0.4806, 0.5548], ["O", 0.7429, 0.8358, 0.7138], ["O", 0.0439, 0.6432, 0.893], ["O", 0.3069, 0.3049, 0.8079], ["O", 0.913, 0.7611, 0.3219], ["O", 0.3608, 0.5267, 0.5966], ["O", 0.785, 0.3109, 0.3467], ["O", 0.2551, 0.99, 0.586], ["O", 0.6037, 0.9839, 0.5349], ["Mg", 0.4276, 0.2776, 0.5637], ["Mg", 0.3369, 0.3496, 0.9725], ["Mg", 0.5578, 0.3335, 0.0836], ["O", 0.1222, 0.8391, 0.4335], ["Mg", 0.7732, 0.5862, 0.6507], ["O", 0.3932, 0.9835, 0.3908], ["O", 0.5698, 0.8031, 0.9282], ["Mg", 0.8356, 0.2356, 0.7292], ["Mg", 0.2883, 0.8383, 0.3988], ["Mg", 0.8378, 0.8486, 0.045], ["O", 0.1118, 0.1733, 0.7549], ["O", 0.2465, 0.8631, 0.2209], ["O", 0.532, 0.9532, 0.1877], ["Mg", 0.9148, 0.8155, 0.6971], ["Mg", 0.5918, 0.8252, 0.0985], ["O", 0.2295, 0.7908, 0.9776], ["Mg", 0.474, 0.9429, 0.8584], ["Mg", 0.6827, 0.0335, 0.1603], ["Mg", 0.2764, 0.649, 0.8864], ["Mg", 0.8736, 0.6689, 0.9079], ["Mg", 0.6761, 0.1611, 0.9465]]}, "structure_after_r2scan": {"lattice_angstrom": [[11.354, 0.287, -0.167], [0.287, 11.762, 0.034], [-0.167, 0.034, 11.405]], "sites_fractional": [["Mg", 0.2685, 0.135, 0.6892], ["O", 0.944, 0.3383, 0.65], ["O", 0.1944, 0.1709, 0.3082], ["Mg", 0.0201, 0.0378, 0.7994], ["Mg", 0.5627, 0.4855, 0.5793], ["Mg", 0.263, 0.882, 0.7211], ["O", 0.2948, 0.0568, 0.0883], ["O", 0.291, 0.4255, 0.3494], ["Mg", 0.9941, 0.7278, 0.475], ["O", 0.0785, 0.0069, 0.9628], ["Mg", 0.1999, 0.929, 0.0674], ["Mg", 0.3689, 0.4445, 0.7432], ["O", 0.8212, 0.5536, 0.8113], ["Mg", 0.6864, 0.463, 0.3637], ["Mg", 0.858, 0.0612, 0.5547], ["O", 0.935, 0.6504, 0.6218], ["Mg", 0.6195, 0.1136, 0.6512], ["Mg", 0.1792, 0.3184, 0.3946], ["O", 0.1146, 0.591, 0.4662], ["Mg", 0.4491, 0.1817, 0.8163], ["Mg", 0.9343, 0.6404, 0.2024], ["Mg", 0.0227, 0.3259, 0.0705], ["O", 0.7517, 0.2874, 0.8601], ["Mg", 0.2533, 0.7149, 0.1372], ["O", 0.0108, 0.101, 0.4863], ["O", 0.7315, 0.05, 0.3366], ["Mg", 0.7706, 0.9626, 0.8352], ["O", 0.6047, 0.0625, 0.8272], ["O", 0.1793, 0.2625, 0.0101], ["O", 0.8931, 0.8952, 0.5289], ["O", 0.2405, 0.2387, 0.5412], ["O", 0.862, 0.0664, 0.7356], ["O", 0.3806, 0.3196, 0.1462], ["O", 0.5955, 0.6484, 0.6409], ["O", 0.0951, 0.6779, 0.1814], ["Mg", 0.1265, 0.3312, 0.8133], ["O", 0.9871, 0.9684, 0.2203], ["Mg", 0.838, 0.334, 0.5095], ["Mg", 0.1987, 0.6014, 0.6196], ["Mg", 0.275, 0.0984, 0.4461], ["Mg", 0.2594, 0.2017, 0.1554], ["O", 0.8057, 0.5564, 0.2819], ["Mg", 0.9944, 0.5307, 0.7831], ["Mg", 0.4087, 0.6808, 0.6725], ["O", 0.794, 0.0214, 0.0078], ["O", 0.3825, 0.7305, 0.4895], ["O", 0.5901, 0.6669, 0.14], ["O", 0.5808, 0.4331, 0.2191], ["O", 0.9614, 0.1987, 0.1653], ["Mg", 0.5805, 0.956, 0.367], ["O", 0.5045, 0.2836, 0.9349], ["Mg", 0.9541, 0.0591, 0.0735], ["Mg", 0.3716, 0.9787, 0.2213], ["O", 0.8513, 0.4009, 0.1071], ["Mg", 0.603, 0.7723, 0.7578], ["Mg", 0.0811, 0.9497, 0.5503], ["Mg", 0.7973, 0.2612, 0.1802], ["O", 0.6451, 0.4828, 0.974], ["Mg", 0.3553, 0.5687, 0.4306], ["O", 0.4486, 0.8535, 0.7111], ["O", 0.5312, 0.5495, 0.4089], ["Mg", 0.5474, 0.6255, 0.9595], ["O", 0.2589, 0.5108, 0.0051], ["O", 0.7494, 0.198, 0.5701], ["Mg", 0.4421, 0.9719, 0.5797], ["O", 0.744, 0.8658, 0.1822], ["O", 0.3324, 0.0417, 0.8332], ["O", 0.0757, 0.8959, 0.7239], ["Mg", 0.9234, 0.4112, 0.2804], ["Mg", 0.0868, 0.5393, 0.0211], ["O", 0.7341, 0.4695, 0.535], ["O", 0.0137, 0.3632, 0.4289], ["Mg", 0.6014, 0.3837, 0.8426], ["Mg", 0.7237, 0.5315, 0.1215], ["O", 0.4439, 0.1347, 0.6469], ["Mg", 0.0652, 0.2301, 0.5848], ["O", 0.1326, 0.4729, 0.7005], ["Mg", 0.081, 0.8105, 0.8841], ["O", 0.8361, 0.6732, 0.0667], ["Mg", 0.7405, 0.7228, 0.2794], ["Mg", 0.7247, 0.8636, 0.549], ["Mg", 0.5489, 0.7001, 0.4783], ["Mg", 0.0754, 0.8277, 0.2723], ["Mg", 0.2755, 0.4551, 0.168], ["O", 0.0832, 0.4512, 0.1877], ["O", 0.9032, 0.8391, 0.889], ["O", 0.6611, 0.1953, 0.1161], ["O", 0.6562, 0.7961, 0.4075], ["Mg", 0.1521, 0.5621, 0.3067], ["O", 0.246, 0.7165, 0.7281], ["O", 0.3279, 0.6042, 0.2429], ["O", 0.0068, 0.4151, 0.9194], ["Mg", 0.0302, 0.1159, 0.3071], ["Mg", 0.8508, 0.9195, 0.3195], ["O", 0.5172, 0.264, 0.4289], ["Mg", 0.6747, 0.1961, 0.4067], ["Mg", 0.4506, 0.354, 0.3058], ["Mg", 0.2135, 0.114, 0.9348], ["O", 0.5199, 0.3654, 0.689], ["Mg", 0.8229, 0.4243, 0.9304], ["Mg", 0.498, 0.5813, 0.2391], ["O", 0.429, 0.5829, 0.8372], ["Mg", 0.0228, 0.4766, 0.5561], ["O", 0.7459, 0.8344, 0.7153], ["O", 0.0511, 0.647, 0.8923], ["O", 0.304, 0.3001, 0.8024], ["O", 0.9143, 0.7581, 0.3217], ["O", 0.3624, 0.5271, 0.5961], ["O", 0.7839, 0.3138, 0.3435], ["O", 0.2534, 0.9922, 0.5836], ["O", 0.6102, 0.9892, 0.5409], ["Mg", 0.4211, 0.28, 0.566], ["Mg", 0.3301, 0.3435, 0.9703], ["Mg", 0.5546, 0.3301, 0.0892], ["O", 0.1215, 0.835, 0.4375], ["Mg", 0.7736, 0.5883, 0.6486], ["O", 0.3961, 0.9809, 0.3961], ["O", 0.5734, 0.8029, 0.9279], ["Mg", 0.8372, 0.2365, 0.7275], ["Mg", 0.2879, 0.8451, 0.4085], ["Mg", 0.8422, 0.8501, 0.0512], ["O", 0.1088, 0.1686, 0.7546], ["O", 0.249, 0.8603, 0.2255], ["O", 0.5327, 0.9568, 0.1894], ["Mg", 0.9188, 0.816, 0.6953], ["Mg", 0.5925, 0.8265, 0.1008], ["O", 0.233, 0.7871, 0.9809], ["Mg", 0.4791, 0.9444, 0.8563], ["Mg", 0.6831, 0.0341, 0.1639], ["Mg", 0.2664, 0.6423, 0.8852], ["Mg", 0.8745, 0.6766, 0.9065], ["Mg", 0.6812, 0.1628, 0.9481]]}, "run_times": ["r²SCAN and HSE06 on the channel's crystal in our DFT code (8 atoms): 8 s on 16 vCPUs (Intel Xeon).", "melt, quench and vibrations of the glass with PET-MAD, 6 runs (132 atoms): 2,167 to 2,276 s each on 4 vCPUs (AMD EPYC).", "r²SCAN relaxation of the glass in our DFT code, 6 runs (132 atoms): 111 to 925 s each on 16 vCPUs (AMD EPYC, Intel Xeon).", "levels of the glass in our DFT code, once with HSE06 and twice with dielectric-dependent PBE0, 6 runs (132 atoms): 323 to 548 s each on 16 vCPUs (AMD EPYC).", "melt and quench of the insulator on the channel with PET-MAD, 10 runs (302 atoms): 716 to 2,872 s each on 16 vCPUs (AMD EPYC, Intel Xeon).", "r²SCAN relaxation of the stack in our DFT code, 10 runs (398 atoms): 146 to 767 s each on 16 vCPUs (AMD EPYC, Intel Xeon)."]}